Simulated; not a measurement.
{"formula": "Ca(BH4)2", "space_group": "Fddd", "property": "phonon spectrum", "method": {"name": "harmonic phonons by finite displacements in r²SCAN", "program": "Our DFT code for the forces and phonopy 4.13 for the interpolation, with our own scripts for the force constants and sums", "known_error": "In our tests of r²SCAN, 11 of 136 crystals with a measured structure had an imaginary mode, and in 7 crystals whose lowest mode was at 20i to 73i cm⁻¹, VASP's lay within 9 cm⁻¹ of it."}, "notes": ["The LO–TO splitting is from Born charges and ε∞ found by perturbation theory in our DFT code with r²SCAN.", "The optical frequencies at Γ are without the shift of the longitudinal modes.", "The zone's boundary is listed only where a wave doubles the cell.", "A negative frequency is an imaginary one.", "Wavevectors q are in the reciprocal axes of the conventional cell.", "The remaining notes are on the crystal's structure and ground state.", "The gap in r²SCAN is typically 20 to 30% too narrow, by our tests."], "caution": "Some of these results are doubtful; see the notes after them.", "structure": {"origin_choice": 2, "cell": {"a": 7.351, "b": 8.746, "c": 12.969}, "sites": [["Ca", "8a", 0.125, 0.125, 0.125], ["B", "16g", 0.125, 0.125, 0.3487], ["H", "32h", 0.0119, 0.3719, 0.205], ["H", "32h", 0.1108, 0.0126, 0.4031]], "relaxed_in": "r²SCAN", "starting_structure": "a calculated one from the Materials Project"}, "values": {"has_imaginary_modes": null, "highest_frequency_cm-1": 2485, "optical_frequencies_at_gamma_cm-1": [-43, 93, 106, 118, 170, 177, 182, 205, 229, 237, 251, 269, 272, 293, 312, 317, 326, 328, 371, 408, 443, 508, 526, 531, 564, 569, 582, 1065, 1070, 1078, 1086, 1108, 1113, 1121, 1122, 1212, 1217, 1219, 1222, 1235, 1244, 1247, 1248, 1331, 1331, 1333, 1336, 2348, 2352, 2354, 2354, 2366, 2386, 2391, 2400, 2429, 2445, 2447, 2455, 2455, 2457, 2466, 2471], "highest_longitudinal_frequency_at_gamma_cm-1": 2483, "frequencies_at_zone_boundary_cm-1": {"q = (0, 1, 0)": [-47, -47, 114, 114, 159, 159, 173, 173, 188, 188, 218, 218, 253, 253, 263, 263, 292, 292, 314, 314, 360, 360, 463, 463, 497, 497, 548, 548, 583, 583, 1076, 1076, 1076, 1076, 1111, 1111, 1120, 1120, 1216, 1216, 1230, 1230, 1245, 1245, 1245, 1245, 1333, 1333, 1334, 1334, 2348, 2348, 2356, 2356, 2382, 2382, 2393, 2393, 2443, 2443, 2446, 2446, 2454, 2454, 2484, 2484], "q = (1, 0, 0)": [-35, -35, 117, 117, 159, 159, 172, 172, 184, 184, 204, 204, 261, 261, 265, 265, 282, 282, 327, 327, 360, 360, 466, 466, 492, 492, 556, 556, 577, 577, 1076, 1076, 1076, 1076, 1110, 1110, 1121, 1121, 1215, 1215, 1231, 1231, 1244, 1244, 1246, 1246, 1332, 1332, 1335, 1335, 2348, 2348, 2356, 2356, 2378, 2378, 2401, 2401, 2438, 2438, 2446, 2446, 2454, 2454, 2484, 2484], "q = (0, 0, 1)": [15, 15, 77, 77, 83, 83, 126, 126, 177, 177, 235, 235, 250, 250, 291, 291, 307, 307, 328, 328, 340, 340, 428, 428, 516, 516, 547, 547, 576, 576, 1069, 1069, 1081, 1081, 1114, 1114, 1120, 1120, 1215, 1215, 1220, 1220, 1241, 1241, 1248, 1248, 1332, 1332, 1335, 1335, 2350, 2350, 2359, 2359, 2375, 2375, 2396, 2396, 2449, 2449, 2451, 2451, 2453, 2453, 2469, 2469], "q = (1/2, 1/2, 1/2)": [63, 83, 108, 128, 129, 135, 138, 149, 172, 176, 217, 217, 229, 254, 259, 292, 297, 317, 331, 333, 333, 345, 426, 479, 482, 518, 548, 565, 568, 572, 1068, 1076, 1076, 1082, 1114, 1116, 1116, 1117, 1215, 1219, 1223, 1226, 1242, 1244, 1247, 1248, 1332, 1333, 1334, 1334, 2350, 2350, 2353, 2354, 2378, 2389, 2390, 2397, 2434, 2444, 2446, 2451, 2462, 2466, 2471, 2474]}, "dispersion_cm-1": {"(ζ, 0, 0)": {"ζ = 0": [-43, 0, 0, 0, 93, 106, 118, 170, 177, 191, 205, 229, 237, 266, 269, 272, 293, 312, 326, 328, 362, 371, 408, 443, 508, 526, 535, 564, 569, 582, 1066, 1070, 1078, 1086, 1108, 1113, 1121, 1122, 1217, 1219, 1222, 1230, 1235, 1245, 1247, 1248, 1331, 1331, 1333, 1336, 2348, 2352, 2354, 2354, 2386, 2391, 2396, 2400, 2429, 2445, 2447, 2455, 2455, 2457, 2466, 2471], "ζ = 1/2*": [-45, 61, 71, 112, 115, 139, 149, 173, 173, 180, 211, 213, 217, 246, 269, 300, 301, 307, 321, 337, 341, 367, 442, 451, 491, 517, 555, 562, 568, 572, 1069, 1072, 1077, 1083, 1109, 1112, 1121, 1121, 1215, 1218, 1225, 1229, 1239, 1245, 1248, 1248, 1331, 1332, 1334, 1335, 2349, 2351, 2351, 2357, 2382, 2390, 2396, 2397, 2433, 2444, 2446, 2448, 2454, 2456, 2477, 2477], "ζ = 3/4*": [-46, 36, 97, 129, 145, 156, 167, 173, 178, 185, 193, 214, 230, 261, 272, 280, 288, 303, 317, 328, 352, 366, 457, 469, 477, 508, 558, 560, 568, 577, 1072, 1074, 1077, 1080, 1109, 1111, 1121, 1121, 1214, 1216, 1229, 1230, 1241, 1245, 1246, 1247, 1331, 1332, 1334, 1335, 2348, 2348, 2354, 2357, 2379, 2382, 2399, 2400, 2435, 2441, 2446, 2447, 2454, 2455, 2481, 2482], "ζ = 1": [-35, -35, 117, 117, 159, 159, 172, 172, 184, 184, 204, 204, 261, 261, 265, 265, 282, 282, 327, 327, 360, 360, 466, 466, 492, 492, 556, 556, 577, 577, 1076, 1076, 1076, 1076, 1110, 1110, 1121, 1121, 1215, 1215, 1231, 1231, 1244, 1244, 1246, 1246, 1332, 1332, 1335, 1335, 2348, 2348, 2356, 2356, 2378, 2378, 2401, 2401, 2438, 2438, 2446, 2446, 2454, 2454, 2484, 2484]}, "(0, ζ, 0)": {"ζ = 0": [-43, 0, 0, 0, 103, 106, 118, 170, 177, 182, 229, 237, 245, 251, 269, 272, 293, 312, 317, 326, 371, 383, 408, 443, 508, 526, 531, 564, 572, 582, 1065, 1075, 1078, 1086, 1108, 1113, 1121, 1122, 1212, 1219, 1222, 1229, 1235, 1245, 1247, 1248, 1331, 1331, 1333, 1336, 2348, 2352, 2354, 2354, 2366, 2389, 2391, 2400, 2429, 2445, 2455, 2455, 2457, 2466, 2471, 2483], "ζ = 1/2": [54, 77, 111, 112, 133, 135, 150, 153, 160, 170, 224, 235, 249, 260, 263, 272, 275, 296, 300, 343, 352, 374, 426, 467, 505, 507, 538, 558, 577, 584, 1068, 1075, 1077, 1083, 1114, 1116, 1116, 1117, 1213, 1218, 1225, 1230, 1238, 1245, 1246, 1248, 1332, 1332, 1333, 1334, 2347, 2352, 2353, 2355, 2370, 2389, 2390, 2397, 2434, 2444, 2446, 2453, 2461, 2464, 2473, 2485], "ζ = 1": [-47, -47, 114, 114, 159, 159, 173, 173, 188, 188, 218, 218, 253, 253, 263, 263, 292, 292, 314, 314, 360, 360, 463, 463, 497, 497, 548, 548, 583, 583, 1076, 1076, 1076, 1076, 1111, 1111, 1120, 1120, 1216, 1216, 1230, 1230, 1245, 1245, 1245, 1245, 1333, 1333, 1334, 1334, 2348, 2348, 2356, 2356, 2382, 2382, 2393, 2393, 2443, 2443, 2446, 2446, 2454, 2454, 2484, 2484]}, "(0, 0, ζ)": {"ζ = 0": [-43, 0, 0, 0, 93, 106, 118, 170, 177, 182, 205, 237, 251, 269, 272, 293, 312, 317, 318, 326, 328, 371, 408, 443, 508, 526, 531, 564, 569, 582, 1065, 1070, 1078, 1086, 1113, 1113, 1121, 1122, 1212, 1217, 1219, 1222, 1240, 1245, 1247, 1248, 1331, 1333, 1335, 1336, 2348, 2354, 2354, 2363, 2366, 2386, 2391, 2400, 2445, 2447, 2450, 2455, 2455, 2457, 2466, 2471], "ζ = 1/4*": [-44, 21, 24, 37, 88, 104, 115, 171, 172, 182, 208, 238, 250, 267, 274, 295, 313, 315, 316, 327, 328, 368, 410, 442, 508, 525, 532, 563, 570, 582, 1066, 1070, 1078, 1086, 1113, 1114, 1121, 1122, 1212, 1216, 1220, 1222, 1240, 1244, 1247, 1249, 1331, 1333, 1335, 1336, 2348, 2354, 2354, 2363, 2366, 2385, 2392, 2400, 2445, 2447, 2450, 2454, 2455, 2456, 2466, 2471], "ζ = 1/2*": [-41, 40, 45, 71, 76, 98, 108, 161, 173, 181, 217, 240, 247, 262, 279, 299, 308, 314, 316, 327, 330, 362, 415, 439, 510, 523, 535, 559, 571, 580, 1067, 1070, 1079, 1085, 1113, 1114, 1121, 1121, 1212, 1215, 1221, 1221, 1240, 1243, 1247, 1249, 1331, 1334, 1334, 1335, 2349, 2352, 2355, 2363, 2368, 2382, 2393, 2399, 2446, 2448, 2451, 2452, 2455, 2455, 2467, 2470], "ζ = 1": [15, 15, 77, 77, 83, 83, 126, 126, 177, 177, 235, 235, 250, 250, 291, 291, 307, 307, 328, 328, 340, 340, 428, 428, 516, 516, 547, 547, 576, 576, 1069, 1069, 1081, 1081, 1114, 1114, 1120, 1120, 1215, 1215, 1220, 1220, 1241, 1241, 1248, 1248, 1332, 1332, 1335, 1335, 2350, 2350, 2359, 2359, 2375, 2375, 2396, 2396, 2449, 2449, 2451, 2451, 2453, 2453, 2469, 2469]}}, "density_of_states": {"bin_width_cm-1": 200, "percent_of_modes": [15, 18, 12, 0, 0, 12, 18, 0, 0, 0, 0, 12, 12], "percent_imaginary": 0.5}, "mean_frequency_cm-1": null, "zero_point_energy_meV_per_atom": null, "vibrational_entropy_J_per_K_mol_atoms": null, "isochoric_heat_capacity_J_per_K_mol_atoms": null}, "ground_state": {"method": "r²SCAN", "program": "our DFT code", "energy_above_hull_meV_per_atom": 0, "magnetic_order": "none"}, "notes_on_the_results": {"notes": ["The force constants are from frozen waves at 8 distinct wavevectors, on a superlattice that is at least 14 Å across. One more wave was calculated, where the interpolation was imaginary. 8 further waves were calculated apart, and the interpolation doesn't use them.", "It isn't settled whether any mode is imaginary. The lowest calculated mode is 47i cm⁻¹ at the zone-boundary point q = (0, 1, 0). That mode's stiffness is within the calculation's noise of zero. It has 54% of its kinetic energy on B and 44% on H. H moves furthest.", "The sums over the modes don't count as values, since they need every mode to be real, which is in doubt. With every imaginary mode, which is 0.5% of all, taken as a real one of the same size, the sums over the zone give a mean frequency of 1082 cm⁻¹, a zero-point energy of 201.2 meV per atom, and at 298 K an entropy of 10.8 and a heat capacity of 10.2 J/(K·mol of atoms). The lowest gap in the spectrum runs from 383 to 408 cm⁻¹.", "The dispersion's lines are in the reciprocal axes of the conventional cell, and run from Γ up to the wave that doubles the primitive cell. A point with * is interpolated, which is least sure for the lowest branches, and can make a real mode imaginary. At ζ = 0 the longitudinal modes have their shift for that direction. Here the interpolation may well make the lowest modes too soft.", "The remaining notes are on the crystal's structure and ground state.", "The crystal's relaxation began in space group Fdd2 with 22 atoms in the primitive cell, and ended within 0.03 Å of the higher symmetry of space group Fddd."]}, "run_times": {"this_property": ["Our DFT code, r²SCAN single point, 25 runs (22 atoms): from 8 s (45 k-points) to 16 s (48 k-points) on 4 vCPUs (AMD EPYC), summing to 4.9 min.", "Our DFT code, r²SCAN single point, 278 runs: from 6 s (44 atoms, 32 k-points) to 42 s (176 atoms, 12 k-points) on 16 vCPUs, summing to 71 min.", "Our DFT code, r²SCAN DFPT permittivity and Born charges with their ground state (22 atoms, 45 k-points, further k-points of its own for the field's response): 9 s on 16 vCPUs (AMD EPYC).", "phonopy, phonon spectrum and thermal properties from given force constants (22 atoms): 8 s on 4 vCPUs (AMD EPYC).", "phonopy, phonon density of states from given force constants (22 atoms): 4 s on 4 vCPUs (AMD EPYC).", "phonopy, phonon dispersion from given force constants (22 atoms): 2 s on 4 vCPUs (AMD EPYC).", "Together these used 19 vCPU-hours."]}}